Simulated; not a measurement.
{"formula": "MgZrN2", "space_group": "I4_1/amd", "property": "point defect", "of": {"defect": "interstitial H"}, "method": {"name": "DD-RSH-CAM supercell at one k-point, with the atoms held where r²SCAN left them after a search in PBEsol, and corrected for its size", "program": "VASP 6.6.1, with our DFT code for the band gap and the permittivities, and pydefect 0.10.1 for the correction", "known_error": "Hydrogen's levels were 0.13 eV from measured ones on average in eight semiconductors."}, "notes": ["Charges from +1 to −1 were calculated, in a supercell of 80 atoms whose images lie 10.0 Å apart. There, at one mean-value k-point, away from Γ, VASP relaxed nine defect structures with PBEsol, and then, with r²SCAN, the best at each charge that the defect held. A relaxation stops, often at its first step in the second functional, once it is predicted to gain under 4 meV more in the first or 8 meV in the second, and that gain is counted. One that runs out of steps may have up to 50 meV left. The size correction (after Kumagai and Oba) uses a static permittivity of 42 to 56 by axis.", "Only its likeliest places were calculated, so a lower one may have been missed. Only the nearest neighbours are listed, so longer bonds may be left out.", "A shallow level's depth isn't the hybrid's own, since the model takes its mass and permittivity from the study in r²SCAN."], "caution": "Some of these results are doubtful; see the notes after them.", "values": {"host_band_gap_eV": 1.75, "stable_charges": [1, 0], "transition_levels": [{"charges": "+1/0", "above_valence_band_eV": 1.75, "below_conduction_band_eV": 0.0, "kind": "shallow donor"}]}, "structure": {"origin_choice": 2, "cell": {"a": 4.457, "c": 9.209}, "sites": [["Mg", "4a", 0, 0.75, 0.125], ["Zr", "4b", 0, 0.25, 0.375], ["N", "8e", 0, 0.25, 0.1347]], "relaxed_in": "r²SCAN", "starting_structure": "a calculated one from the Materials Project"}, "ground_state": {"method": "r²SCAN", "program": "our DFT code", "energy_above_hull_meV_per_atom": 0, "magnetic_order": "none"}, "notes_on_the_results": {"notes": ["VASP then ran DD-RSH-CAM on two of the defect's structures and on the perfect cell, with the atoms held. Those are the states that were stable in r²SCAN or might become so, and the hybrid hasn't tested any other charge. The valence-band top is the perfect cell's highest level, moved by r²SCAN's step from its k-point to the true top, and the gap of 1.7 eV is DD-RSH-CAM's by our DFT code. DD-RSH-CAM's share of exact exchange falls from 100% at short range to 12% at long range, which is the inverse of the crystal's electronic permittivity, and is half way between at 0.3 Å. Where a band edge is made of d levels whose shell isn't full, DD-RSH-CAM's gap can be far too wide: by 1 to 3 eV in the monoxides from MnO to NiO (Liu et al., 2020, J. Phys.: Condens. Matter 32, 015502). In our tests it is 0.7 eV too wide in TiO₂, whose shell is empty, and in LiCoO₂, whose cobalt has no moment, it is 6.5 eV where HSE06 gives 4.2.", "As the Fermi level rises through the gap, the defect's charge goes from +1 to 0. (+1/0) is shallow: no deeper state of its electron was found, and a hydrogen-like model with a calculated band mass of 0.29 free-electron masses binds it by under 0.01 eV. No negative state was found to be stable in the gap.", "Counting from the valence-band top, the study from r²SCAN's energies, in HSE06's gap of 1.6 eV, has (+1/0) shallow, under 0.01 eV from the conduction-band bottom by a hydrogen-like model.", "At a charge of +1, it has 1 N at 1.02 Å.", "In DD-RSH-CAM some of the charge is in a band at a charge of 0, so that state is left out.", "These further numbers aren't settled. A state at a charge of 0 isn't counted, since some of the charge is in a band. If it is counted, then by DD-RSH-CAM's own states, at +1 and 0, (+1/0) lies 0.55 eV inside the conduction band. The energy of so spread an electron depends on the cell. At its one k-point, the perfect crystal's lowest empty level lies 0.83 eV above the conduction-band bottom, and the electron gains up to 0.23 eV by exchange with itself.", "The remaining notes are on the crystal's structure and ground state.", "At its size, the gap in r²SCAN is typically 20 to 40% too narrow, by our tests, and can be under half the real one."]}, "run_times": {"this_property": ["Our DFT code, r²SCAN DFPT permittivity and Born charges with their ground state (8 atoms, 245 k-points, 980-point k-mesh for the density and further k-points of its own for the field's response): 16 s on 16 vCPUs (AMD EPYC).", "Our DFT code, RPA@r²SCAN dielectric matrix at one q-point with its ground state (8 atoms, 9 k-points, 821 empty bands, 150 eV screening cutoff): 11 s on 4 vCPUs (AMD EPYC).", "Our DFT code, DD-RSH-CAM single point (8 atoms, 147 k-points): 6.7 min on 16 vCPUs (AMD EPYC).", "Our DFT code, r²SCAN single point (8 atoms, 5×5×5 k-mesh): 2 s on 4 vCPUs (AMD EPYC 9R45).", "Our DFT code, HSE06 single point (8 atoms, 147 k-points): 9.7 min on 16 vCPUs (Intel Xeon).", "Our DFT code, r²SCAN single point with band energies (8 atoms, 245 k-points, bands at 4 k-points): 4 s on 4 vCPUs (Intel Xeon 6975P-C).", "Our DFT code, r²SCAN DFPT Γ-point phonons, permittivity and Born charges with their ground state (8 atoms, 245 k-points, 980-point k-mesh for the density and further k-points of its own for the field's response): 32 s on 16 vCPUs (Intel Xeon).", "pydefect, finite-size charge corrections, 10 runs: 2 to 3 s each on 4 vCPUs, summing to 25 s.", "Its runs, timed or not, include those on the perfect crystal, and the semilocal search for the defect's structures."]}}